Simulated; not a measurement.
{"formula": "V3Si0.75Ga0.25", "space_group": "Pm-3n", "property": "random alloy", "of": {"alloy": "V3Si1-xGax", "x": 0.25}, "method": {"name": "r²SCAN on a special quasirandom cell of 64 atoms, at 0 K and without the entropy of mixing", "program": "The DFT code, and icet 4.0 for the arrangement", "known_error": "We have no test on such alloys, and in our tests on eight alloys of two metals, the mixing energy missed the measured or fitted one by 17 meV per atom on average, and by 48 in Cu–Au."}, "notes": ["In our tests on metals, r²SCAN made strong magnets' moments 14% too large on average, and gave moments to many that have no magnetic order, which can also shift a mixing energy.", "The cell holds only 4 Ga atoms, so it is a rough stand-in for a random alloy.", "The distances are means over each shared site's 12 nearest atoms."], "caution": "Some of these results are doubtful; see the notes after them.", "structure": {"cell": {"a": 4.705}, "sites": [["V", "6c", 0.25, 0, 0.5], [{"Si": 0.75, "Ga": 0.25}, "2a", 0, 0, 0]], "relaxed_in": "r²SCAN", "starting_structure": "one between the relaxed V3Si and V3Ga, both begun in the structure of V3Si, which is a measured one from the Crystallography Open Database"}, "values": {"mixing_energy_meV_per_atom": 5.3, "interaction_parameter_eV_per_shared_site": 0.113, "formation_energy_eV_per_atom": -0.439, "net_spin_moment_μB_per_atom": 0.0, "mean_sizes_of_spin_moments_in_atomic_spheres_μB": {"V": 0.36}, "density_g_per_cm3": 6.1, "volume_Å3_per_atom": 13.02, "volume_above_vegards_law_percent": -0.5, "mean_nearest_neighbour_distances_Å": {"V–Si": 2.62, "V–Ga": 2.67}}, "ground_state": {"method": "r²SCAN", "program": "dft", "energy_above_hull_meV_per_atom": 13}, "notes_on_the_results": {"notes": ["Those differ slightly, which adds to the error of any difference between the runs, and can by itself fail a check.", "Among measured and predicted phases the hull is of V3Si (Pm-3n) and V3Ga (Fm-3m), and lies 8 meV per atom below the end members in this structure, from which the mixing energy is taken.", "The mixing energy takes the end members on the cell's own k-points, and would be 5.3 meV per atom with them on their usual meshes. In our tests on small cells of metals, the k-points left errors of up to 4 meV per atom in the mixing energy.", "The cell's spins were started in the ferromagnetic order that was found for V3Si. Another cell, which was started in V3Ga's order, gave a mixing energy of 5.3 meV per atom, at x = 0.25. No other start was tried, so a lower state may exist, and a real alloy's spins may be disordered. The mixing energy is taken from each end member's own lowest state, which for V3Ga is antiferromagnetic.", "V3Si has no spin on some or all of the sites of V, whose spins were started in both directions, which needn't be their own order.", "Of its spins, 22 of the 42 on V ended against the net moment, and 20 of the 42 on V had turned over.", "The structure is the supercell's average, in V3Si's symmetry, and the atoms lie up to 0.09 Å from its sites. A learned potential took the relaxation's first steps, and DFT finished it.", "The formation energy is relative to bcc V, diamond Si and α-Ga.", "Another structure of this formula, one from Alexandria in space group Pmmm, lies 1 meV per atom above the crystal, which counts as a tie, and has nearly the same volume."]}, "run_times": {"this_property": ["r²SCAN single point, 11 runs (8 atoms): from 5 s (500 k-points, light settings) to 45 s (500 k-points, spin-polarised, light settings) on 4 vCPUs, summing to 2.8 min.", "r²SCAN single point, 3 runs (16 atoms, spin-polarised, light settings): from 6 s (6×6×6 k-mesh) to 16 s (250 k-points) on 16 vCPUs (AMD EPYC), summing to 32 s.", "r²SCAN relaxation (8 atoms, 500 k-points, spin-polarised, 4 steps): 4 s on 16 vCPUs (AMD EPYC).", "r²SCAN single point with band energies, 2 runs (8 atoms, 864 k-points, bands at 85 k-points, spin-polarised): 16 to 19 s each on 4 vCPUs (AMD EPYC).", "The learned potential PET-OMat, first guess at the structure, which DFT may not use (8 atoms): 7 s on 4 vCPUs (AMD EPYC).", "r²SCAN single point, 13 runs (8 atoms): from 5 s (500 k-points, light settings) to 53 s (1,200 k-points, spin-polarised) on 4 vCPUs (AMD EPYC), summing to 3.7 min.", "r²SCAN single point, 10 runs (spin-polarised): from 9 s (16 atoms, 6×6×6 k-mesh, light settings) to 18 min (64 atoms, 150 k-points) on 16 vCPUs (AMD EPYC), summing to 34 min.", "r²SCAN relaxation, 8 runs (spin-polarised): from 10 s (8 atoms, 500 k-points, 4 steps) to 19 min (64 atoms, 4×4×4 k-mesh, 5 steps) on 16 vCPUs (AMD EPYC), summing to 73 min.", "r²SCAN single point (8 atoms, 500 k-points, spin-polarised, light settings): 2.3 min on 4 vCPUs (AMD EPYC).", "r²SCAN single point with band energies (8 atoms, 864 k-points, bands at 213 k-points, spin-polarised): 23 s on 16 vCPUs (AMD EPYC).", "The learned potential PET-OMat, relaxations of the shaken end members, with the choice of their supercell, 2 runs (64 atoms): 68 to 70 s each on 4 vCPUs (AMD EPYC).", "icet and the learned potential PET-OMat, search for a special quasirandom structure, and its relaxation to start DFT from, 2 runs (64 atoms): 36 to 40 s each on 4 vCPUs (AMD EPYC).", "Together these used 30 vCPU-hours.", "Its runs, timed or not, include those on its pure end members."]}}